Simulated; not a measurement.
{"formula": "CaSn7", "space_group": "Fm-3m", "property": "plasma frequency and Fermi velocity", "method": {"name": "r²SCAN", "program": "The DFT code and BoltzTraP2 26.3.1", "known_error": "In our tests on 28 metals, its plasma frequencies missed the measured ones by 13% in the median and were mostly too high, most of all in the magnets Fe and FeSn, at 1.7 and 2.6 times the measured."}, "notes": ["BoltzTraP2 interpolated the bands from 1540 irreducible k-points. The sums over the Fermi surface are at 300 K, without spin–orbit coupling. The plasma frequency is Drude's, unscreened. All electrons are taken to have one mean free path λ, which isn't calculated. Correlations that make electrons heavier are left out.", "The remaining notes are on the crystal's structure and ground state.", "r²SCAN puts grey tin, the reference for Sn, about 0.1 eV per atom too far below white tin, the metal (against the real difference in Mehl et al., arXiv:2010.07168). So a metal's formation energy can be about 0.1 eV too high for each Sn atom, as our fit to measured intermetallics also finds, with a wide scatter. That changes its energy above the hull only where elemental Sn is a competing phase."], "structure": {"cell": {"a": 9.528}, "sites": [["Ca", "4a", 0, 0, 0], ["Sn", "4b", 0.5, 0.5, 0.5], ["Sn", "24d", 0, 0.25, 0.25]], "relaxed_in": "r²SCAN", "starting_structure": "a calculated one from the Alexandria database"}, "values": {"plasma_frequency_eV": 5.41, "rms_fermi_velocity_1e5_m_per_s": 8.43, "resistivity_times_mean_free_path_1e-16_ohm_m2": 15.2}, "ground_state": {"method": "r²SCAN", "program": "dft", "energy_above_hull_meV_per_atom": 175, "magnetic_order": "none"}, "notes_on_the_results": {"notes": ["On their own k-mesh, these sums have 0.43 states per eV and atom at the Fermi level."]}, "run_times": {"this_property": ["r²SCAN single point with band energies, 3 runs (8 atoms, 6×6×6 k-mesh): from 8 s (bands at 20 k-points) to 23 s (bands at 104 k-points) on 4 vCPUs (AMD EPYC), summing to 44 s.", "r²SCAN single point with band energies, 8 runs (8 atoms, 6×6×6 k-mesh): from 7 s (bands at 220 k-points) to 30 s (bands at 1,540 k-points) on 16 vCPUs (AMD EPYC), summing to 1.9 min.", "BoltzTraP2, band interpolation and Boltzmann transport, 6 runs (8 atoms): from 12 s (5 bands, 20 irreducible k-points) to 50 s (8 bands, 1,540 irreducible k-points) on 4 vCPUs (AMD EPYC), summing to 2.3 min.", "Together these used 43 vCPU-minutes."]}}